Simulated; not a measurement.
{"formula": "HfO2", "space_group": "Pca2_1", "property": "a dopant's or impurity's charge states, levels and formation energy", "of": {"defect": "Ta on Hf's site"}, "series": ["Guests on Hf's site in HfO2 (Pca2_1)", "Ta on Hf's site in different crystals"], "results": {"r²SCAN": {"method": {"name": "r²SCAN supercell at one k-point, searched from several starting structures in PBEsol, corrected for its size, and set against HSE06's band edges, with the energies of the states that are stable or nearly so from a larger supercell of 192 atoms", "program": "VASP 6.6.1 for the supercells and the alignment of the band edges, and our DFT code for the host's permittivities, gap in HSE06 and competing phases, with our own scripts for the search, the relaxations and the size correction", "known_error": "As it's run here, against 33 measured levels of 4d and 5d metals on a site (21 in Si or Ge), this method was 0.18 eV off on average, or 14% of the gap (35% at worst), and mostly too high, where guessing mid-gap is 26% off. Any that it didn't find in the gap (5) count as at its edge. That passed our mark. As it's run here, 16 levels of single donors were 0.12 eV from measured ones on average, or 39% of their mean depth. It gave no value for 4 more, which may be the harder ones. The tests of the method as it's run here weren't blind: the calculation, and our rules for which values count, were refined after results on those cases had been seen, though nothing was fitted to them. With earlier builds and no larger supercell, a blind test missed our pass mark on 20 donors, whose depths were 0.15 eV from measured ones on average (75% of the mean depth). Formation energies were checked only for 8 interstitial 3d metals in Si, and were 0.43 eV (16%) from measured ones on average, and mostly too low.", "formation_energies": "They are VASP's, all lowered by 0.39 eV, which is our DFT code's difference from it on single points at a charge of +1, each with its own elements. That is because VASP's PAW files here are lighter. At a charge of −5 the shifted energy still lies about 0.20 eV below our DFT code's. The codes' difference can change with the guest's valence and bonds, so at another charge most of that shift may not apply."}, "values": {"host_band_gap_in_HSE06_eV": 6.08, "stable_charges": [1, 0, -1, -3, -5], "further_charges_may_be_stable": true, "transition_levels": [{"charges": "+1/0", "above_valence_band_eV": 4.61, "below_conduction_band_eV": 1.47}, {"charges": "0/-1", "above_valence_band_eV": 4.95, "below_conduction_band_eV": 1.14}, {"charges": "-1/-3", "above_valence_band_eV": 5.21, "below_conduction_band_eV": 0.87}, {"charges": "-3/-5", "above_valence_band_eV": 5.51, "below_conduction_band_eV": 0.57}], "formation_energy_with_fermi_level_at_valence_band_top_eV": {"+1": -3.8, "0": 0.81, "-1": 5.75, "-2": 11.03, "-3": 16.18, "-4": 21.7, "-5": 27.2}, "formation_energy_with_fermi_level_in_mid_gap_eV": -0.76, "growth_for_these_energies": {"favours_the_defect": "most", "chemical_potentials_from_elements_at_0_K_eV": {"Ta": -0.09, "Hf": -2.76}, "in_equilibrium_with": ["solid Ta₄O₅ (structure by analogy)", "solid Ta₂O₅ (structure by analogy)"]}, "unpaired_electrons": {"+1": 0, "0": 1, "-1": 2, "-3": 0, "-5": 0}, "capture_of_a_carrier": {"charge_before": 0, "captures": "hole", "zero_phonon_line_eV": 4.61, "relaxation_energy_eV": 0.9, "mean_phonon_energy_meV": 76, "huang_rhys_factor": 11.9, "classical_barrier_to_nonradiative_capture_eV": 3.79, "emission_peak_if_radiative_eV": 3.71, "emission_width_at_300_K_eV": 0.65}}, "bader_charges": {"method": "Bader's partition of r²SCAN's density in our DFT code, on VASP's structures and spins, in units of e. They are usually much smaller than formal charges.", "by_the_cell's_charge": {"+1": {"guest": 3.05, "atom_that_it_replaces": 2.74, "nearest_neighbours": [{"element": "O", "count": 7, "mean_charge": -1.33, "in_the_perfect_crystal": -1.37}]}, "0": {"guest": 2.65, "atom_that_it_replaces": 2.74, "nearest_neighbours": [{"element": "O", "count": 7, "mean_charge": -1.35, "in_the_perfect_crystal": -1.37}]}, "−1": {"guest": 2.23, "atom_that_it_replaces": 2.74, "nearest_neighbours": [{"element": "O", "count": 7, "mean_charge": -1.37, "in_the_perfect_crystal": -1.37}]}, "−3": {"guest": 1.59, "atom_that_it_replaces": 2.74, "nearest_neighbours": [{"element": "O", "count": 5, "mean_charge": -1.36, "in_the_perfect_crystal": -1.37}]}, "−5": {"guest": 1.11, "atom_that_it_replaces": 2.74, "nearest_neighbours": [{"element": "O", "count": 5, "mean_charge": -1.36, "in_the_perfect_crystal": -1.37}]}}}, "second_code": {"method": "Our DFT code repeated the stable states in r²SCAN as single points on VASP's structures and spins, with its own PAW files and its own energies of the elements. It then searched each for a lower electronic state, with the spin free and the atoms held. The structures, the band edges, any change in a larger supercell and any hydrogen-like estimate are taken from the first calculation, so those aren't checked.", "levels_above_valence_band": {"(+1/0)": {"VASP_eV": 4.61, "dft_eV": 4.7, "difference_as_percent_of_the_gap": 1.4}, "(0/−1)": {"VASP_eV": 4.95, "dft_eV": 5.03, "difference_as_percent_of_the_gap": 1.3}, "(−1/−3)": {"VASP_eV": 5.21, "dft_eV": 5.22, "difference_as_percent_of_the_gap": 0.1}, "(−3/−5)": {"VASP_eV": 5.51, "dft_eV": 5.52, "difference_as_percent_of_the_gap": 0.2}}, "formation_energy_from_the_elements_in_mid_gap": {"dft_eV": 1.92, "difference_as_percent": -16.8}, "search_by_charge": {"+1": "It found no state more than 0.05 eV lower.", "0": "It found no state more than 0.05 eV lower.", "−1": "It found no state more than 0.05 eV lower.", "−3": "It found no state more than 0.05 eV lower.", "−5": "It found no state more than 0.05 eV lower."}}, "g0w0": {"method": "Our DFT code ran G₀W₀ from r²SCAN, without spin–orbit coupling, on the host's own cell, with a k-mesh of 3×3×3, and on the defect's closed shells, with the supercell's 96 sites and one k-point. A closed shell's quasiparticle gives the level with the atoms held, and our own code corrects that for the cell's size, taking its charge as a point. VASP's energy of the relaxation that follows is added where an electron leaves, and subtracted where one arrives. A level that takes several electrons at once is the mean of its steps. These levels weren't converged in the cell's size or checked against measurements, and a d or f level can depend strongly on the functional from which G₀W₀ starts.", "host's_gap_eV": 6.45, "levels": {"(+1/0)": {"r²SCAN's_level_as_percent_of_HSE06's_gap": 76, "G₀W₀'s_level_above_its_valence_band_eV": 4.77, "as_percent_of_its_gap": 74, "steps": [{"from_charge": 1, "to_charge": 0, "G₀W₀'s_level_with_the_atoms_held_eV": 5.51, "r²SCAN's_relaxation_energy_eV": 0.75, "change_in_a_larger_supercell_eV": 0.01}]}, "(−3/−5)": {"r²SCAN's_level_as_percent_of_HSE06's_gap": 91, "G₀W₀'s_level_above_its_valence_band_eV": 5.77, "as_percent_of_its_gap": 89, "steps": [{"from_charge": -3, "to_charge": -4, "G₀W₀'s_level_with_the_atoms_held_eV": 6.6, "r²SCAN's_relaxation_energy_eV": 0.76, "change_in_a_larger_supercell_eV": 0.02}, {"from_charge": -5, "to_charge": -4, "G₀W₀'s_level_with_the_atoms_held_eV": 5.16, "r²SCAN's_relaxation_energy_eV": 0.68, "change_in_a_larger_supercell_eV": -0.16}]}}}}, "HSE06": {"method": {"name": "HSE06 supercell at one k-point, with the atoms relaxed from where r²SCAN left them after a search in PBEsol, and corrected for its size, with r²SCAN's changes of energy in a larger supercell of 192 atoms", "program": "Our DFT code, after the semilocal runs in VASP 6.6.1, with our own scripts for the search, the relaxations and the size correction", "known_error": "As it's run here, against 33 measured levels of 4d and 5d metals on a site (21 in Si or Ge), this method was 0.12 eV off on average, or 10% of the gap (32% at worst), and mostly too high, where guessing mid-gap is 26% off. Any that it didn't find in the gap (6) count as at its edge. That passed our mark. As it's run here, 19 levels of single donors were 0.10 eV from measured ones on average, or 32% of their mean depth. It gave no value for 1 more, which may be the harder ones. The tests of the method as it's run here weren't blind: the calculation, and our rules for which values count, were refined after results on those cases had been seen, though nothing was fitted to them. With an earlier build of VASP, no larger supercell and the atoms held, a blind test missed our pass mark on 20 donors, whose depths were 0.13 eV from measured ones on average (59% of the mean depth)."}, "values": {"host_band_gap_eV": 6.09, "stable_charges": [1, 0, -1, -3, -5], "further_charges_may_be_stable": true, "transition_levels": [{"charges": "+1/0", "above_valence_band_eV": 4.69, "below_conduction_band_eV": 1.4}, {"charges": "0/-1", "above_valence_band_eV": 5.17, "below_conduction_band_eV": 0.93}, {"charges": "-1/-3", "above_valence_band_eV": 5.32, "below_conduction_band_eV": 0.77}, {"charges": "-3/-5", "above_valence_band_eV": 5.64, "below_conduction_band_eV": 0.45}], "capture_of_a_carrier": {"charge_before": 0, "captures": "hole", "zero_phonon_line_eV": 4.69, "relaxation_energy_eV": 0.91, "mean_phonon_energy_meV": 78, "huang_rhys_factor": 11.7, "classical_barrier_to_nonradiative_capture_eV": 3.93, "emission_peak_if_radiative_eV": 3.78, "emission_width_at_300_K_eV": 0.66}}}, "DD-RSH-CAM": {"method": {"name": "DD-RSH-CAM supercell at one k-point, with the atoms relaxed from where r²SCAN left them after a search in PBEsol, and corrected for its size, with r²SCAN's changes of energy in a larger supercell of 192 atoms", "program": "Our DFT code, after the semilocal runs in VASP 6.6.1, with our own scripts for the search, the relaxations and the size correction", "known_error": "As it's run here, against 31 measured levels of 4d and 5d metals on a site (21 in Si or Ge), this method was 0.17 eV off on average, or 13% of the gap (32% at worst), and mostly too high, where guessing mid-gap is 25% off. Any that it didn't find in the gap (6) count as at its edge. That passed our mark. It gave no value for 2 more. As it's run here, 20 levels of single donors were 0.15 eV from measured ones on average, or 50% of their mean depth, and mostly too deep. The tests of the method as it's run here weren't blind: the calculation, and our rules for which values count, were refined after results on those cases had been seen, though nothing was fitted to them. With an earlier build of VASP, no larger supercell and the atoms held, a blind test missed our pass mark on 17 donors, whose depths were 0.19 eV from measured ones on average (79% of the mean depth)."}, "values": {"host_band_gap_eV": 7.12, "stable_charges": [1, 0, -1, -3, -5], "further_charges_may_be_stable": true, "transition_levels": [{"charges": "+1/0", "above_valence_band_eV": 5.3, "below_conduction_band_eV": 1.82}, {"charges": "0/-1", "above_valence_band_eV": 5.78, "below_conduction_band_eV": 1.34}, {"charges": "-1/-3", "above_valence_band_eV": 6.08, "below_conduction_band_eV": 1.04}, {"charges": "-3/-5", "above_valence_band_eV": 6.33, "below_conduction_band_eV": 0.8}], "capture_of_a_carrier": {"charge_before": 0, "captures": "hole", "zero_phonon_line_eV": 5.3, "relaxation_energy_eV": 0.98, "mean_phonon_energy_meV": 79, "huang_rhys_factor": 12.5, "classical_barrier_to_nonradiative_capture_eV": 4.77, "emission_peak_if_radiative_eV": 4.32, "emission_width_at_300_K_eV": 0.69}}}}, "formation_energy_from_the_elements_in_mid_gap": {"about": "The guest comes from its element at 0 K, and any atom that it replaces returns to its own, so no compound limits their chemical potentials. The Fermi level is in the middle of HSE06's gap, and each method has its own lowest charge there. The elements have r²SCAN's structures and magnetic orders in each method, but for weak moments and moves worth under 0.05 eV, and any change that r²SCAN found in a larger supercell is added in each. Unless it's noted otherwise, the r²SCAN and rev-vdW-DF2 values are VASP's, shifted by our DFT code's difference from it on single points in r²SCAN. The HSE06 value comes from the same code and supercells as its levels, with no dispersion forces. The rev-vdW-DF2 value comes from single points in VASP on r²SCAN's structures and spins, at each charge within 0.5 eV of the lowest in r²SCAN. HSE06's and rev-vdW-DF2's formation energies haven't been checked against measurements. HSE06's value rests on elemental Hf and Ta, and a hybrid is poorly suited to a metal with partly filled d bands. The shift of VASP's values is 0.39 eV downwards.", "r²SCAN": {"program": "VASP, shifted towards our DFT code", "charge": 1, "energy_eV": 1.92}, "HSE06": {"program": "our DFT code", "charge": 1, "energy_eV": 1.82, "by_charge_with_fermi_level_at_valence_band_top_eV": {"+1": -1.22, "0": 3.46, "−1": 8.63, "−3": 19.28, "−5": 30.57}}, "rev-vdW-DF2": {"program": "VASP, shifted towards our DFT code", "charge": 1, "energy_eV": 1.81}, "agreement": {"on_the_sign": "they agree", "spread_eV": 0.11, "spread_as_percent_of_the_mean_size": 6}}, "explaining_quantities": {"about": "These are for the first supercell, and the charges that came out stable, except those whose energy is only an estimate. Each functional relaxes from the last one's structure, and stops once it's predicted to gain under 8 meV more (16 in r²SCAN, after its first step), so distances may be a few hundredths of an Å off its own minimum, or still the last one's. One k-point can split bonds that should be equal, by as much as 6% for a soft centre in a narrow gap, and so a splitting of that size doesn't show a real distortion. A guest's move off its site may be false too. Orbitals are Kohn–Sham ones at the supercell's one k-point, which misses the band edges, and count from that functional's own valence-band top with no correction for the cell's charge, so they aren't transition levels. The nearest atoms needn't all be bonded.", "host_band_edges_on_r²SCAN's_structure_with_the_mean_potentials_aligned": {"r²SCAN": {"valence_band_top_eV": 0.0, "conduction_band_bottom_eV": 4.9}, "HSE06": {"valence_band_top_eV": -0.73, "conduction_band_bottom_eV": 5.36}}, "host_static_permittivity_in_r²SCAN_principal_values": [19.2, 22.0, 23.7], "r²SCAN": {"moments_and_shares": "within VASP's atomic spheres", "nearest_atoms_of_the_replaced_atom_Å": {"O": [2.03, 2.11, 2.13, 2.13, 2.14, 2.23, 2.26]}, "by_charge": {"+1": {"no_atom_moved_in_this_functional": true, "nearest_atoms_Å": {"O": [1.93, 2.04, 2.05, 2.05, 2.06, 2.2, 2.2]}, "guest_off_its_site_Å": 0.02, "largest_move_of_a_host_atom_Å": 0.1, "the_cell's_moment_μB": 0, "highest_filled_orbital": {"eV": -0.13, "percent_on_the_guest": 0}, "lowest_empty_orbital": {"eV": 4.16, "percent_on_the_guest": 71}}, "0": {"nearest_atoms_Å": {"O": [2.02, 2.1, 2.11, 2.12, 2.14, 2.19, 2.26]}, "guest_off_its_site_Å": 0.03, "largest_move_of_a_host_atom_Å": 0.06, "the_cell's_moment_μB": 1, "moment_on_the_guest_μB": 0.67, "highest_filled_orbital": {"eV": 3.73, "percent_on_the_guest": 72}, "lowest_empty_orbital": {"eV": 4.31, "percent_on_the_guest": 71}}, "-1": {"nearest_atoms_Å": {"O": [2.11, 2.13, 2.17, 2.18, 2.19, 2.25, 2.3]}, "guest_off_its_site_Å": 0.05, "largest_move_of_a_host_atom_Å": 0.12, "the_cell's_moment_μB": 2, "moment_on_the_guest_μB": 1.25, "highest_filled_orbital": {"eV": 3.93, "percent_on_the_guest": 73}, "lowest_empty_orbital": {"eV": 4.94, "percent_on_the_guest": 5}}, "-3": {"nearest_atoms_Å": {"O": [2.03, 2.04, 2.13, 2.23, 2.24, 2.71], "Hf": [2.98]}, "guest_off_its_site_Å": 0.72, "largest_move_of_a_host_atom_Å": 0.91, "the_cell's_moment_μB": 0, "highest_filled_orbital": {"eV": 3.33, "percent_on_the_guest": 45}, "lowest_empty_orbital": {"eV": 4.75, "percent_on_the_guest": 40}}, "-5": {"nearest_atoms_Å": {"O": [2.08, 2.12, 2.14, 2.3, 2.37, 2.67], "Hf": [2.91]}, "guest_off_its_site_Å": 0.66, "largest_move_of_a_host_atom_Å": 0.8, "the_cell's_moment_μB": 0, "highest_filled_orbital": {"eV": 3.91, "percent_on_the_guest": 47}, "lowest_empty_orbital": {"eV": 5.02, "percent_on_the_guest": 0}}}}, "HSE06": {"moments_and_shares": "Hirshfeld's and Voronoi's, in our DFT code", "nearest_atoms_of_the_replaced_atom_Å": {"O": [2.03, 2.11, 2.13, 2.13, 2.14, 2.23, 2.25]}, "by_charge": {"+1": {"nearest_atoms_Å": {"O": [1.92, 2.03, 2.04, 2.04, 2.05, 2.19, 2.19]}, "guest_off_its_site_Å": 0.02, "largest_move_of_a_host_atom_Å": 0.12, "the_cell's_moment_μB": 0, "highest_filled_orbital": {"eV": -0.12, "percent_on_the_guest": 0}, "lowest_empty_orbital": {"eV": 5.47, "percent_on_the_guest": 52}}, "0": {"nearest_atoms_Å": {"O": [2.01, 2.09, 2.1, 2.1, 2.13, 2.17, 2.25]}, "guest_off_its_site_Å": 0.03, "largest_move_of_a_host_atom_Å": 0.06, "the_cell's_moment_μB": 1, "moment_on_the_guest_μB": 0.71, "highest_filled_orbital": {"eV": 4.09, "percent_on_the_guest": 60}, "lowest_empty_orbital": {"eV": 5.74, "percent_on_the_guest": 48}}, "-1": {"nearest_atoms_Å": {"O": [2.11, 2.12, 2.16, 2.17, 2.18, 2.23, 2.3]}, "guest_off_its_site_Å": 0.06, "largest_move_of_a_host_atom_Å": 0.11, "the_cell's_moment_μB": 2, "moment_on_the_guest_μB": 1.36, "highest_filled_orbital": {"eV": 4.47, "percent_on_the_guest": 57}, "lowest_empty_orbital": {"eV": 6.15, "percent_on_the_guest": 2}}, "-3": {"nearest_atoms_Å": {"O": [2.02, 2.03, 2.11, 2.21, 2.23, 2.71], "Hf": [2.97]}, "guest_off_its_site_Å": 0.72, "largest_move_of_a_host_atom_Å": 0.91, "the_cell's_moment_μB": 0, "highest_filled_orbital": {"eV": 3.86, "percent_on_the_guest": 38}, "lowest_empty_orbital": {"eV": 5.99, "percent_on_the_guest": 24}}, "-5": {"nearest_atoms_Å": {"O": [2.07, 2.1, 2.13, 2.29, 2.36, 2.67], "Hf": [2.91]}, "guest_off_its_site_Å": 0.67, "largest_move_of_a_host_atom_Å": 0.8, "the_cell's_moment_μB": 0, "highest_filled_orbital": {"eV": 4.45, "percent_on_the_guest": 41}, "lowest_empty_orbital": {"eV": 6.18, "percent_on_the_guest": 1}}}}, "DD-RSH-CAM": {"moments_and_shares": "Hirshfeld's and Voronoi's, in our DFT code", "nearest_atoms_of_the_replaced_atom_Å": {"O": [2.03, 2.11, 2.12, 2.13, 2.14, 2.23, 2.27]}, "by_charge": {"+1": {"nearest_atoms_Å": {"O": [1.91, 2.02, 2.03, 2.03, 2.05, 2.19, 2.2]}, "guest_off_its_site_Å": 0.02, "largest_move_of_a_host_atom_Å": 0.13, "the_cell's_moment_μB": 0, "highest_filled_orbital": {"eV": -0.13, "percent_on_the_guest": 0}, "lowest_empty_orbital": {"eV": 6.53, "percent_on_the_guest": 50}}, "0": {"nearest_atoms_Å": {"O": [2.01, 2.09, 2.09, 2.09, 2.12, 2.17, 2.26]}, "guest_off_its_site_Å": 0.03, "largest_move_of_a_host_atom_Å": 0.06, "the_cell's_moment_μB": 1, "moment_on_the_guest_μB": 0.73, "highest_filled_orbital": {"eV": 4.24, "percent_on_the_guest": 61}, "lowest_empty_orbital": {"eV": 6.76, "percent_on_the_guest": 48}}, "-1": {"nearest_atoms_Å": {"O": [2.12, 2.12, 2.16, 2.18, 2.18, 2.23, 2.31]}, "guest_off_its_site_Å": 0.05, "largest_move_of_a_host_atom_Å": 0.1, "the_cell's_moment_μB": 2, "moment_on_the_guest_μB": 1.41, "highest_filled_orbital": {"eV": 4.71, "percent_on_the_guest": 60}, "lowest_empty_orbital": {"eV": 7.19, "percent_on_the_guest": 2}}, "-3": {"nearest_atoms_Å": {"O": [2.03, 2.03, 2.1, 2.22, 2.23, 2.72], "Hf": [2.97]}, "guest_off_its_site_Å": 0.72, "largest_move_of_a_host_atom_Å": 0.92, "the_cell's_moment_μB": 0, "highest_filled_orbital": {"eV": 4.14, "percent_on_the_guest": 40}, "lowest_empty_orbital": {"eV": 6.97, "percent_on_the_guest": 25}}, "-5": {"nearest_atoms_Å": {"O": [2.08, 2.09, 2.14, 2.31, 2.38, 2.67], "Hf": [2.9]}, "guest_off_its_site_Å": 0.67, "largest_move_of_a_host_atom_Å": 0.8, "the_cell's_moment_μB": 0, "highest_filled_orbital": {"eV": 4.76, "percent_on_the_guest": 42}, "lowest_empty_orbital": {"eV": 7.19, "percent_on_the_guest": 1}}}}}, "structure": {"host": {"relaxed_in": "r²SCAN", "relaxed_by": "our DFT code", "cell": {"a": 5.246, "b": 5.03, "c": 5.059}, "sites": [["Hf", "4a", 0.0325, 0.2329, 0], ["O", "4a", 0.1329, 0.4299, 0.3604], ["O", "4a", 0.2322, 0.9611, 0.75]], "starting_structure": "a calculated one from the Materials Project"}, "defect_in_r²SCAN": {"supercell_vectors_Å": [[10.492, 0.0, 0.0], [5.246, -10.06, 0.0], [5.246, 0.0, -10.118]], "the_16_nearest_atoms_from_the_guest_by_charge_Å": {"+1": [["O", -0.86, 1.6, -0.66], ["O", 0.97, -1.31, -1.22], ["O", -1.33, -0.95, 1.24], ["O", 0.48, 0.98, 1.74], ["O", 1.7, 0.96, -0.66], ["O", 1.23, -1.33, 1.25], ["O", -1.57, -0.94, -1.23], ["O", -2.12, 1.7, 1.83], ["Hf", 2.27, 0.0, -2.52], ["Hf", 2.28, 0.0, 2.54], ["O", 0.52, 1.0, -3.22], ["Hf", -0.37, -2.36, -2.52], ["Hf", -0.35, -2.35, 2.54], ["O", -0.89, -3.34, -0.72], ["Hf", -2.63, -2.35, 0.01], ["Hf", 2.63, -2.37, 0.03]], "0": [["O", -0.91, 1.66, -0.68], ["O", 1.73, 0.98, -0.69], ["O", -1.41, -0.95, 1.24], ["O", 0.52, 1.04, 1.77], ["O", 1.04, -1.4, -1.24], ["O", 1.21, -1.33, 1.25], ["O", -1.6, -0.97, -1.26], ["O", -2.12, 1.71, 1.84], ["Hf", 2.24, 0.01, -2.5], ["Hf", 2.25, 0.02, 2.53], ["Hf", -0.37, -2.33, -2.52], ["Hf", -0.37, -2.32, 2.53], ["O", 0.52, 1.04, -3.27], ["Hf", 2.61, -2.34, 0.01], ["Hf", -2.65, -2.33, 0.01], ["O", -0.91, -3.34, -0.72]], "-1": [["O", -0.94, 1.74, -0.74], ["O", 0.51, 1.04, 1.78], ["O", -1.48, -0.93, 1.28], ["O", 1.72, 1.08, -0.79], ["O", 1.08, -1.42, -1.27], ["O", 1.18, -1.4, 1.31], ["O", -1.63, -0.98, -1.29], ["O", -2.14, 1.73, 1.82], ["Hf", 2.21, 0.05, -2.51], ["Hf", 2.22, 0.04, 2.52], ["Hf", -0.37, -2.29, -2.52], ["Hf", -0.39, -2.3, 2.52], ["Hf", 2.58, -2.3, 0.0], ["Hf", -2.65, -2.3, 0.0], ["O", -0.92, -3.33, -0.73], ["O", 0.51, 1.08, -3.33]], "-3": [["O", -1.08, 1.13, -1.3], ["O", 1.41, 0.47, -1.41], ["O", 0.16, 0.15, 2.11], ["O", -1.51, -1.46, 0.73], ["O", 1.08, -1.83, 0.73], ["O", -2.14, 1.12, 1.23], ["Hf", -0.39, 2.15, 2.03], ["Hf", 2.29, 1.92, -0.23], ["Hf", 2.12, -0.51, 2.07], ["O", 1.07, -2.09, -1.91], ["O", -1.85, -1.64, -1.9], ["Hf", -0.44, -2.81, 1.99], ["Hf", -2.74, 2.18, -0.52], ["O", 1.15, 3.28, 0.85], ["O", 3.01, 1.27, 1.61], ["O", 0.87, 3.16, -1.71]], "-5": [["O", -1.17, 0.9, -1.47], ["O", 0.05, 0.16, 2.11], ["O", 1.35, 0.7, -1.5], ["O", 0.91, -1.91, 0.9], ["O", -1.71, -1.39, 0.86], ["O", 0.83, -1.88, -1.7], ["Hf", 2.17, 1.93, -0.12], ["Hf", 2.01, -0.47, 2.15], ["Hf", -0.54, 2.12, 2.14], ["Hf", -2.45, 1.91, -0.2], ["O", -2.02, -1.71, -1.79], ["O", -2.5, 1.33, 1.85], ["Hf", -0.58, -2.76, 2.11], ["Hf", 1.97, -0.5, -2.98], ["O", 1.04, 3.34, 0.9], ["Hf", 2.29, -2.76, -0.42]]}}}, "notes": {"on all the methods": ["Charges from +1 to −5 were calculated, in a supercell of 96 atoms whose images lie 10.5 Å apart. There, at one mean-value k-point, away from Γ, VASP relaxed 134 defect structures with PBEsol, and then, with r²SCAN, the best at each charge that the defect held. A relaxation stops, often at its first step in the second functional, once it is predicted to gain under 4 meV more in the first or 8 meV in the second (16 after its first step), and that gain is counted. One that runs out of steps may have up to 50 meV left. The size correction (after Kumagai and Oba) uses a static permittivity of 19 to 24 by axis. Of the structures in PBEsol, 60 began from random distortions, at charges of +1, 0, −1, −2, −3, −4 and −5, and ten of these came to no usable end. Where PBEsol left other forms near the best there, the lowest few were relaxed in r²SCAN too. Last, eight in PBEsol began from the best structure of a nearby charge. That stage found no clearly lower state that is counted. Since the first supercell's size can decide between close structures, one more of them, at a charge of −4, was relaxed in r²SCAN in a larger one too. No clearly lower state came of that.", "Only the nearest neighbours are listed, so longer bonds may be left out.", "Every value leaves out spin–orbit coupling, which in r²SCAN narrows the host's gap by 0.05 eV (1%). It is strong in the 5d shell of Ta, so any level or spin that involves that shell is less sure.", "The host was relaxed with its symmetry kept. On a coarser k-mesh that both codes took, VASP's gap with the supercell's PAW files differs from our DFT code's in HSE06 by −0.092 eV (−1.5%), and in DD-RSH-CAM by −0.169 eV (−2.4%). The conduction-band bottom is set by our DFT code's gap, so depths below it from VASP's cells would change by as much against VASP's own.", "DD-RSH-CAM's share of exact exchange comes from the electronic permittivity in r²SCAN, and wasn't made self-consistent. Fitted to the screening in the random-phase approximation on r²SCAN's bands, its inverse range is 1.53 Å⁻¹.", "The search can still miss a lower structure. In 91 settled defects of a random sample, twelve further random starting structures at each charge that they held lowered the least energy at some Fermi level by over 0.1 eV in 11, in r²SCAN's first supercell. The median of those falls was 0.4 eV (17% of the gap), and the largest 1.9 eV. Counting unstable charges too, 27 of 424 states fell by over 0.1 eV. This record's values include no such further random structures.", "To scale any error here, 0.1 eV is 1.6% of this crystal's gap in HSE06. The tests and other runs of ours that the methods' notes cite mostly used earlier builds of the programs."], "on r²SCAN": ["Aligned by the mean electrostatic potential, HSE06's valence-band top lies 0.73 eV below r²SCAN's, and its conduction-band bottom 0.46 eV above r²SCAN's, whose gap is 4.90 eV with the supercell's settings. Unless it is said below, a deep level stays put while those edges move, so its depth changes by that edge's shift.", "With r²SCAN, VASP also relaxed the states that are stable or nearly so in a larger supercell, of 192 atoms whose images lie 14.3 Å apart, and corrected them likewise. That changed their energies by −0.01 eV at +1, 0.00 eV at 0, +0.01 eV at −1, +0.02 eV at −2, +0.07 eV at −3, +0.09 eV at −4 and −0.07 eV at −5. The results include those changes, while the structures and the relaxation that follows a capture are the first cell's. Any other charge takes the change of the nearest one that was repeated. Counting from the valence-band top, the first cell alone gave (+1/0) at 4.60 eV; (0/−1) at 4.94 eV; (−1/−3) at 5.18 eV; (−3/−4) at 5.51 eV; (−4/−5) at 5.66 eV.", "The level (−1/−3) takes more than one electron at once, but there the charge −2 lies 0.06 eV higher, so near that a negative U isn't shown. The level (−3/−5) takes more than one electron at once, but there the charge −4 lies 0.01 eV higher, so near that a negative U isn't shown.", "At a charge of +1, it has 7 O at 1.93 to 2.20 Å, where Hf had 7 O at 2.03 to 2.24 Å. At a charge of 0, with one unpaired electron and 82% of the atoms' spin on one Ta, it has 7 O at 2.02 to 2.26 Å, where Hf had 7 O at 2.03 to 2.24 Å. At a charge of −1, with two unpaired electrons and 79% of the atoms' spin on one Ta, it has 7 O at 2.11 to 2.30 Å, where Hf had 7 O at 2.03 to 2.24 Å. At a charge of −3, it has 5 O at 2.03 to 2.24 Å, where Hf had 7 O at 2.03 to 2.24 Å (of which 2 O are now 3.02 to 3.11 Å away), and lies 0.7 Å off the site, and one O atom has moved 0.9 Å away from the defect's site. At a charge of −5, it has 5 O at 2.08 to 2.37 Å, where Hf had 7 O at 2.03 to 2.24 Å (of which 2 O are now 2.67 to 3.19 Å away), and lies 0.7 Å off the site, and one O atom has moved 0.8 Å off its site.", "At a charge of 0 the defect can capture a hole from the valence-band top, which frees 4.61 eV. The atoms then move, by 1.5 amu^½ Å in mass-weighted distance, and give 0.90 eV to phonons, so the emission peaks at 3.71 eV. Of that relaxation, 0.32 eV is the correction for the cell's size, mostly for the ions' polarisation beyond it. The motion and its forces are only those within the cell. By the forces that set off that motion, the phonons' mean energy is 76 meV, and so the Huang–Rhys factor is 12. That makes the band 0.62 eV wide at half its height in the cold, and 0.65 eV at 300 K. The two states' parabolas cross 3.8 eV up, which is the classical barrier to capture without light. Any error in HSE06's gap passes into these energies. Stiff modes rule the phonons' mean energy, so the Huang–Rhys factor is a lower bound. This isn't the light of a transition within Ta's own d or f shells, which wasn't calculated. The hole is taken from its band's edge, though by this method it first traps itself in this crystal, by 0.57 eV, which would lower the zero-phonon line by as much. In our tests of an earlier version of this method in GaN, emission peaks were 0.15 to 0.9 eV too low, or 4 to 26% of its gap.", "Where Ta has a partly filled d or f shell, its levels are less sure, since r²SCAN misplaces such a shell. At a charge of −5 the correction for the cell's size is 1.7 eV. It takes the charge as a point, and hasn't been tested here at so high a charge, so what rests on that state is less sure than usual.", "O₂ is taken as no richer than at 1000 K and 1 bar, and all else is at 0 K. With the Fermi level less than 3.80 eV above the valence-band top, or less than 0.69 eV below the conduction-band bottom, its energy is below zero, so it would form until it had pushed the Fermi level back.", "The size correction reaches 1.7 eV in the first supercell, so the energy at a charge of −5 is less sure. HSE06 often makes so wide a gap too narrow, by a few tenths of an eV or, in the widest, by over 2 eV, so levels may lie further from one edge or both than is given, and one just inside the true gap may be missed. The edges' error also passes into the formation energies of charged states, and of those with a shallow or localised carrier.", "The chemical potentials rest on energies at 0 K in r²SCAN, by our DFT code, of the elements, the host and any competing phases, each relaxed within its symmetry and searched for lower magnetic states in small cells. Those phases were picked from lists of known and predicted crystals by earlier calculations and learned potentials' estimates, so one may have been missed. Unmeasured cells that seem to be only the host with a little of the guest weren't counted.", "The potentials depend on a compound of which our lists have no measured structure. If it isn't really so stable, the defect would usually cost less."], "on HSE06": ["Our DFT code then relaxed the perfect cell and eight of the defect's structures in HSE06, on the same lattice. The perfect cell's atoms moved by up to 0.01 Å, which gained 0.01 eV, and the defect's structures were given the same moves beforehand. The valence-band top and the gap of 6.09 eV are HSE06's by our DFT code for the crystal's own cell, whose atoms were relaxed likewise, but on a k-mesh and with its symmetry kept. That widened the gap by 0.01 eV.", "At each structure's end our DFT code searched for a lower electronic state, with the net spin free. The atoms were held in that search, so it can miss a state that is lower only once they have moved. For the states that count it found none more than 0.03 eV lower.", "With r²SCAN, VASP also relaxed the states that are stable or nearly so in a larger supercell, of 192 atoms whose images lie 14.3 Å apart, and corrected them likewise. That changed their energies by −0.01 eV at +1, 0.00 eV at 0, +0.01 eV at −1, +0.02 eV at −2, +0.07 eV at −3, +0.09 eV at −4 and −0.07 eV at −5. HSE06 wasn't run in that cell, and its energies at those charges are given the same changes. Any other charge takes the change of the nearest one that was repeated.", "As the Fermi level rises through the gap, the defect's charge goes from +1 to 0, then −1, then −3, then −5. (+1/0) lies 4.69 eV above the valence-band top and 1.40 eV below the conduction-band bottom. (0/−1) lies 5.17 eV above the valence-band top and 0.93 eV below the conduction-band bottom. (−1/−3) lies 5.32 eV above the valence-band top and 0.77 eV below the conduction-band bottom. It takes more than one electron at once, but there the charge −2 lies 0.07 eV higher, so near that a negative U isn't shown. (−3/−5) lies 5.64 eV above the valence-band top and 0.45 eV below the conduction-band bottom. It takes more than one electron at once, but there the charge −4 lies 0.03 eV higher, so near that a negative U isn't shown.", "Counting from the valence-band top, the study from r²SCAN's energies, in HSE06's gap of 6.08 eV on r²SCAN's structure, has (+1/0) at 4.61 eV; (0/−1) at 4.95 eV; (−1/−3) at 5.21 eV; (−3/−5) at 5.51 eV.", "At a charge of +1, it has 7 O at 1.92 to 2.19 Å, where Hf had 7 O at 2.03 to 2.24 Å. At a charge of 0, with one unpaired electron and 71% of the atoms' spin on one Ta, it has 7 O at 2.01 to 2.25 Å, where Hf had 7 O at 2.03 to 2.24 Å. At a charge of −1, with two unpaired electrons and 68% of the atoms' spin on one Ta, it has 7 O at 2.11 to 2.30 Å, where Hf had 7 O at 2.03 to 2.24 Å. At a charge of −3, it has 5 O at 2.02 to 2.23 Å, where Hf had 7 O at 2.03 to 2.24 Å (of which 2 O are now 3.02 to 3.10 Å away), and lies 0.7 Å off the site, and one O atom has moved 0.9 Å away from the defect's site. At a charge of −5, it has 5 O at 2.07 to 2.36 Å, where Hf had 7 O at 2.03 to 2.24 Å (of which 2 O are now 2.67 to 3.19 Å away), and lies 0.7 Å off the site, and one O atom has moved 0.8 Å off its site.", "The defect's own relaxation in HSE06 gained 0.01 eV at +1, 0.02 eV at 0, 0.02 eV at −1, 0.03 eV at −2, 0.03 eV at −3, 0.04 eV at −4 and 0.03 eV at −5.", "At a charge of 0 the defect can capture a hole from the valence-band top, which frees 4.69 eV. The atoms then move, by 1.5 amu^½ Å in mass-weighted distance, and give 0.91 eV to phonons, so the emission peaks at 3.78 eV. Of that relaxation, 0.33 eV is the correction for the cell's size, mostly for the ions' polarisation beyond it. The motion and its forces are only those within the cell. By the forces that set off that motion, the phonons' mean energy is 78 meV, and so the Huang–Rhys factor is 12. That makes the band 0.63 eV wide at half its height in the cold, and 0.66 eV at 300 K. The two states' parabolas cross 3.9 eV up, which is the classical barrier to capture without light. Any error in HSE06's gap passes into these energies. Stiff modes rule the phonons' mean energy, so the Huang–Rhys factor is a lower bound. This isn't the light of a transition within Ta's own d or f shells, which wasn't calculated. This hybrid's light, as it's calculated here, wasn't checked against measurement.", "Where Ta has a partly filled d or f shell, its levels are less sure, since its starting structures and spins come from semilocal functionals, and a hybrid too can misplace such a shell. At a charge of −5 the correction for the cell's size is 1.9 eV. It takes the charge as a point, and hasn't been tested here at so high a charge, so what rests on that state is less sure than usual.", "HSE06 often makes so wide a gap too narrow, by a few tenths of an eV or, in the widest, by over 2 eV, so levels may lie further from one edge or both than is given, and one just inside the true gap may be missed."], "on DD-RSH-CAM": ["Our DFT code then relaxed the perfect cell and eight of the defect's structures in DD-RSH-CAM, on the same lattice. The perfect cell's atoms moved by up to 0.01 Å, which gained 0.03 eV, and the defect's structures were given the same moves beforehand. The valence-band top and the gap of 7.12 eV are DD-RSH-CAM's by our DFT code for the crystal's own cell, whose atoms were relaxed likewise, but on a k-mesh and with its symmetry kept. That widened the gap by 0.03 eV. DD-RSH-CAM's share of exact exchange falls from 100% at short range to 21% at long range, which is the inverse of the crystal's electronic permittivity, and is half way between at 0.3 Å. Where a band edge is made of d levels whose shell isn't full, DD-RSH-CAM's gap can be far too wide: by 1 to 3 eV in the monoxides from MnO to NiO (Liu et al., 2020, J. Phys.: Condens. Matter 32, 015502). In our tests it is 0.7 eV too wide in TiO₂, whose shell is empty, and in LiCoO₂, whose cobalt has no moment, it is 6.5 eV where HSE06 gives 4.2.", "At each structure's end our DFT code searched for a lower electronic state, with the net spin free. The atoms were held in that search, so it can miss a state that is lower only once they have moved. For the states that count it found none more than 0.03 eV lower.", "With r²SCAN, VASP also relaxed the states that are stable or nearly so in a larger supercell, of 192 atoms whose images lie 14.3 Å apart, and corrected them likewise. That changed their energies by −0.01 eV at +1, 0.00 eV at 0, +0.01 eV at −1, +0.02 eV at −2, +0.07 eV at −3, +0.09 eV at −4 and −0.07 eV at −5. DD-RSH-CAM wasn't run in that cell, and its energies at those charges are given the same changes. Any other charge takes the change of the nearest one that was repeated.", "As the Fermi level rises through the gap, the defect's charge goes from +1 to 0, then −1, then −3, then −5. (+1/0) lies 5.30 eV above the valence-band top and 1.82 eV below the conduction-band bottom. (0/−1) lies 5.78 eV above the valence-band top and 1.34 eV below the conduction-band bottom. (−1/−3) lies 6.08 eV above the valence-band top and 1.04 eV below the conduction-band bottom. It takes more than one electron at once, but there the charge −2 lies 0.09 eV higher, so near that a negative U isn't shown. (−3/−5) lies 6.33 eV above the valence-band top and 0.80 eV below the conduction-band bottom. It takes more than one electron at once, but there the charge −4 lies 0.02 eV higher, so near that a negative U isn't shown.", "Counting from the valence-band top, the study from r²SCAN's energies, in HSE06's gap of 6.1 eV, has (+1/0) at 4.61 eV; (0/−1) at 4.95 eV; (−1/−3) at 5.21 eV; (−3/−5) at 5.51 eV. That puts (+1/0) 1.47 eV, (0/−1) 1.14 eV, (−1/−3) 0.87 eV and (−3/−5) 0.57 eV below HSE06's conduction-band bottom.", "At a charge of +1, it has 7 O at 1.91 to 2.20 Å, where Hf had 7 O at 2.03 to 2.25 Å. At a charge of 0, with one unpaired electron and 73% of the atoms' spin on one Ta, it has 7 O at 2.01 to 2.26 Å, where Hf had 7 O at 2.03 to 2.25 Å. At a charge of −1, with two unpaired electrons and 71% of the atoms' spin on one Ta, it has 7 O at 2.12 to 2.31 Å, where Hf had 7 O at 2.03 to 2.25 Å. At a charge of −3, it has 5 O at 2.03 to 2.23 Å, where Hf had 7 O at 2.03 to 2.25 Å (of which 2 O are now 3.02 to 3.14 Å away), and lies 0.7 Å off the site, and one O atom has moved 0.9 Å away from the defect's site. At a charge of −5, it has 5 O at 2.08 to 2.38 Å, where Hf had 7 O at 2.03 to 2.25 Å (of which 2 O are now 2.67 to 3.21 Å away), and lies 0.7 Å off the site, and one O atom has moved 0.8 Å off its site.", "The defect's own relaxation in DD-RSH-CAM gained 0.03 eV at +1, 0.02 eV at 0, 0.01 eV at −1, 0.03 eV at −2, 0.02 eV at −3, 0.02 eV at −4 and 0.03 eV at −5.", "At a charge of 0 the defect can capture a hole from the valence-band top, which frees 5.30 eV. The atoms then move, by 1.6 amu^½ Å in mass-weighted distance, and give 0.98 eV to phonons, so the emission peaks at 4.32 eV. Of that relaxation, 0.34 eV is the correction for the cell's size, mostly for the ions' polarisation beyond it. The motion and its forces are only those within the cell. By the forces that set off that motion, the phonons' mean energy is 79 meV, and so the Huang–Rhys factor is 12. That makes the band 0.65 eV wide at half its height in the cold, and 0.69 eV at 300 K. The two states' parabolas cross 4.8 eV up, which is the classical barrier to capture without light. Any error in DD-RSH-CAM's gap passes into these energies. Stiff modes rule the phonons' mean energy, so the Huang–Rhys factor is a lower bound. This isn't the light of a transition within Ta's own d or f shells, which wasn't calculated. This hybrid's light, as it's calculated here, wasn't checked against measurement.", "Where Ta has a partly filled d or f shell, its levels are less sure, since its starting structures and spins come from semilocal functionals, and a hybrid too can misplace such a shell. At a charge of −5 the correction for the cell's size is 1.9 eV. It takes the charge as a point, and hasn't been tested here at so high a charge, so what rests on that state is less sure than usual."]}, "run_times": ["HSE06 single point, with a search for lower states, in our DFT code (96 atoms): 877 s on 8 vCPUs (AMD EPYC).", "HSE06 relaxation, with a search for lower states, in our DFT code (96 atoms): 593 s on 8 vCPUs (AMD EPYC).", "HSE06 band edges of the host in our DFT code (12 atoms): 23 s on 16 vCPUs (AMD EPYC).", "HSE06 relaxation of the host's own cell in our DFT code (12 atoms): 108 s on 8 vCPUs (Intel Xeon).", "HSE06 band edges of the host in our DFT code (12 atoms): 85 s on 8 vCPUs (Intel Xeon).", "HSE06 relaxation, with a search for lower states, in our DFT code, 8 runs (96 atoms): 30 to 45 s each on one H200.", "DD-RSH-CAM single point, with a search for lower states, in our DFT code (96 atoms): 1,168 s on 8 vCPUs (AMD EPYC).", "DD-RSH-CAM relaxation, with a search for lower states, in our DFT code (96 atoms): 1,048 s on 8 vCPUs (AMD EPYC).", "DD-RSH-CAM band edges of the host in our DFT code (12 atoms): 36 s on 16 vCPUs (AMD EPYC).", "DD-RSH-CAM relaxation of the host's own cell in our DFT code (12 atoms): 129 s on 8 vCPUs (AMD EPYC).", "DD-RSH-CAM band edges of the host in our DFT code (12 atoms): 186 s on 8 vCPUs (Intel Xeon).", "DD-RSH-CAM relaxation, with a search for lower states, in our DFT code, 8 runs (96 atoms): 36 to 91 s each on one H200.", "HSE06 single point, with a search for lower states, in our DFT code (96 atoms): 18 s on one H200.", "DD-RSH-CAM single point, with a search for lower states, in our DFT code (96 atoms): 17 s on one H200.", "HSE06 single point of a reference in our DFT code, 2 runs (1 to 2 atoms): 27 to 61 s each on 8 vCPUs (AMD EPYC).", "r²SCAN single point, with a search for lower states, in our DFT code, 6 runs (96 atoms): 124 to 575 s each on 8 vCPUs (AMD EPYC, Intel Xeon).", "r²SCAN single point of a reference in our DFT code, 2 runs (1 to 2 atoms): 4 to 7 s each on 8 vCPUs (AMD EPYC).", "G₀W₀ of the host in our DFT code (12 atoms): 14 s on 16 vCPUs (AMD EPYC).", "G₀W₀ of a doped supercell in our DFT code, 3 runs (96 atoms): 111 to 129 s each on 16 vCPUs (AMD EPYC, Intel Xeon)."]}